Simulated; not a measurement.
{"series": "dissociative adsorption, as the site changes (reaction: SiCl₄(g) → SiCl₃* + Cl*; crystal: Si; face: (001)-2×1 with rebonded SB steps; cover of the other sites: H)", "what_changes": "the site", "about": "These values are gathered from the members' own records, and the series may have further members that aren't given here. A pair of members is compared in the methods that have both. The methods disagree on it if two put it in opposite orders, each by more than any stated margin, and it's otherwise too close to tell if one is within that margin. Signs are counted likewise. A percentage is null where the mean size is within the margin. Agreement between methods doesn't show that they're right.", "quantities": [{"quantity": "the adsorption energy, in eV", "methods_and_checks": [{"for": ["at the two atoms of the upper terrace's last dimer (bare Si and bare Si)"], "about": "Plane-wave PAW DFT on slabs in the DFT code, with no zero-point terms. A learned potential proposed the structures, r²SCAN+rVV10 converged them, and any other method is a single point on those. This sort of step missed our check against measurements. Against 3 measured activation energies of hydrides' and HCl's sticking on Si(001) and Ge(001), with zero-point terms added and the lowest of our mechanisms for each, r²SCAN+rVV10 was off by 0.33 eV on average (98% of their mean size), and too low in each. On the same structures the error was 0.26 eV (77%) in HSE06-D3(BJ), 0.21 eV (62%) in rev-vdW-DF2, 0.19 eV (57%) in RPBE. An apparent activation energy of sticking is only a rough measure of the saddle's energy from the gas. RPBE has no dispersion term, so can put a state that dispersion binds, as it does a large adsorbed molecule, far too high. The methods' agreement is therefore also counted without it. A value “on a cluster” is a hybrid's on the slab, corrected to the named method on a cluster that is cut from it, and so isn't independent of that hybrid's."}, {"for": ["at two neighbouring rebonded atoms at a step's foot (bare Si and bare Si)"], "about": "Plane-wave PAW DFT on slabs in the DFT code, with no zero-point terms. A learned potential proposed the structures, r²SCAN+rVV10 converged them, and any other method is a single point on those. This sort of step missed our check against measurements. Against 3 measured activation energies of hydrides' and HCl's sticking on Si(001) and Ge(001), with zero-point terms added and the lowest of our mechanisms for each, r²SCAN+rVV10 was off by 0.33 eV on average (98% of their mean size), and too low in each. On the same structures the error was 0.26 eV (77%) in HSE06-D3(BJ), 0.21 eV (62%) in rev-vdW-DF2, 0.19 eV (57%) in RPBE. An apparent activation energy of sticking is only a rough measure of the saddle's energy from the gas. RPBE has no dispersion term, so can put a state that dispersion binds, as it does a large adsorbed molecule, far too high. The methods' agreement is therefore also counted without it."}], "members": [{"member": "at the two atoms of the upper terrace's last dimer (bare Si and bare Si)", "note": "Its own record lists a doubt.", "r²SCAN+rVV10": -0.38, "HSE06-D3(BJ)": -0.55, "rev-vdW-DF2": -0.4, "RPBE": 0.24, "ωB97M-V on a cluster": -0.52}, {"member": "at two neighbouring rebonded atoms at a step's foot (bare Si and bare Si)", "r²SCAN+rVV10": -0.39, "HSE06-D3(BJ)": -0.55, "rev-vdW-DF2": -0.4, "RPBE": 0.23}], "agreement": {"margin": 0.03, "all methods but RPBE and ωB97M-V on a cluster": {"on_each_member's_sign": {"agree": 2, "disagree": 0}, "on_each_pair's_order": {"agree": 0, "disagree": 0, "too_close_to_tell": 1}}, "all methods": {"on_each_member's_sign": {"agree": 0, "disagree": 2}, "on_each_pair's_order": {"agree": 0, "disagree": 0, "too_close_to_tell": 1}}, "HSE06-D3(BJ) against r²SCAN+rVV10": {"on_each_member's_sign": {"agree": 2, "disagree": 0}, "on_each_pair's_order": {"agree": 0, "disagree": 0, "too_close_to_tell": 1}, "mean_difference": -0.165, "mean_absolute_difference_as_percent_of_the_mean_size": 42.9, "mean_absolute_difference_in_changes_between_members_as_percent_of_their_mean_size": null}, "rev-vdW-DF2 against r²SCAN+rVV10": {"on_each_member's_sign": {"agree": 2, "disagree": 0}, "on_each_pair's_order": {"agree": 0, "disagree": 0, "too_close_to_tell": 1}, "mean_difference": -0.015, "mean_absolute_difference_as_percent_of_the_mean_size": 3.9, "mean_absolute_difference_in_changes_between_members_as_percent_of_their_mean_size": null}, "RPBE against r²SCAN+rVV10": {"on_each_member's_sign": {"agree": 0, "disagree": 2}, "on_each_pair's_order": {"agree": 0, "disagree": 0, "too_close_to_tell": 1}, "mean_difference": 0.62, "mean_absolute_difference_as_percent_of_the_mean_size": 161.0, "mean_absolute_difference_in_changes_between_members_as_percent_of_their_mean_size": null}}}, {"quantity": "the reaction energy, in eV", "methods_and_checks": [{"for": ["at the two atoms of the upper terrace's last dimer (bare Si and bare Si)"], "about": "Plane-wave PAW DFT on slabs in the DFT code, with no zero-point terms. A learned potential proposed the structures, r²SCAN+rVV10 converged them, and any other method is a single point on those. This sort of step missed our check against measurements. Against 3 measured activation energies of hydrides' and HCl's sticking on Si(001) and Ge(001), with zero-point terms added and the lowest of our mechanisms for each, r²SCAN+rVV10 was off by 0.33 eV on average (98% of their mean size), and too low in each. On the same structures the error was 0.26 eV (77%) in HSE06-D3(BJ), 0.21 eV (62%) in rev-vdW-DF2, 0.19 eV (57%) in RPBE. An apparent activation energy of sticking is only a rough measure of the saddle's energy from the gas. RPBE has no dispersion term, so can put a state that dispersion binds, as it does a large adsorbed molecule, far too high. The methods' agreement is therefore also counted without it. A value “on a cluster” is a hybrid's on the slab, corrected to the named method on a cluster that is cut from it, and so isn't independent of that hybrid's."}, {"for": ["at two neighbouring rebonded atoms at a step's foot (bare Si and bare Si)"], "about": "Plane-wave PAW DFT on slabs in the DFT code, with no zero-point terms. A learned potential proposed the structures, r²SCAN+rVV10 converged them, and any other method is a single point on those. This sort of step missed our check against measurements. Against 3 measured activation energies of hydrides' and HCl's sticking on Si(001) and Ge(001), with zero-point terms added and the lowest of our mechanisms for each, r²SCAN+rVV10 was off by 0.33 eV on average (98% of their mean size), and too low in each. On the same structures the error was 0.26 eV (77%) in HSE06-D3(BJ), 0.21 eV (62%) in rev-vdW-DF2, 0.19 eV (57%) in RPBE. An apparent activation energy of sticking is only a rough measure of the saddle's energy from the gas. RPBE has no dispersion term, so can put a state that dispersion binds, as it does a large adsorbed molecule, far too high. The methods' agreement is therefore also counted without it."}], "members": [{"member": "at the two atoms of the upper terrace's last dimer (bare Si and bare Si)", "note": "Its own record lists a doubt.", "r²SCAN+rVV10": -2.45, "HSE06-D3(BJ)": -2.67, "rev-vdW-DF2": -2.34, "RPBE": -1.65, "ωB97M-V on a cluster": -2.63}, {"member": "at two neighbouring rebonded atoms at a step's foot (bare Si and bare Si)", "r²SCAN+rVV10": -2.7, "HSE06-D3(BJ)": -2.97, "rev-vdW-DF2": -2.76, "RPBE": -1.89, "ωB97M-V": -3.11}], "agreement": {"margin": 0.03, "all methods but RPBE and ωB97M-V on a cluster": {"on_each_member's_sign": {"agree": 2, "disagree": 0}, "on_each_pair's_order": {"agree": 1, "disagree": 0}}, "all methods": {"on_each_member's_sign": {"agree": 2, "disagree": 0}, "on_each_pair's_order": {"agree": 1, "disagree": 0}}, "HSE06-D3(BJ) against r²SCAN+rVV10": {"on_each_member's_sign": {"agree": 2, "disagree": 0}, "on_each_pair's_order": {"agree": 1, "disagree": 0}, "mean_difference": -0.245, "mean_absolute_difference_as_percent_of_the_mean_size": 9.5, "mean_absolute_difference_in_changes_between_members_as_percent_of_their_mean_size": 20.0}, "rev-vdW-DF2 against r²SCAN+rVV10": {"on_each_member's_sign": {"agree": 2, "disagree": 0}, "on_each_pair's_order": {"agree": 1, "disagree": 0}, "mean_difference": 0.025, "mean_absolute_difference_as_percent_of_the_mean_size": 3.3, "mean_absolute_difference_in_changes_between_members_as_percent_of_their_mean_size": 68.0}, "RPBE against r²SCAN+rVV10": {"on_each_member's_sign": {"agree": 2, "disagree": 0}, "on_each_pair's_order": {"agree": 1, "disagree": 0}, "mean_difference": 0.805, "mean_absolute_difference_as_percent_of_the_mean_size": 31.3, "mean_absolute_difference_in_changes_between_members_as_percent_of_their_mean_size": 4.0}}}]}